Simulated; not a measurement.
{"formula": "GaAlAs2", "space_group": "P-4m2", "property": "a dopant's or impurity's charge states, levels and formation energy", "of": {"defect": "Be on Ga's site"}, "series": ["Guests on Ga's site in GaAlAs2 (P-4m2)", "Be on Ga's site in different crystals"], "results": {"r²SCAN": {"method": {"name": "r²SCAN supercell at one k-point, searched from several starting structures in PBEsol, corrected for its size, and set against HSE06's band edges, with the energies of the states that are stable or nearly so from a larger supercell of 96 atoms at four k-points", "program": "VASP 6.6.1 for the supercells and the alignment of the band edges, and our DFT code for the host's permittivities, gap in HSE06 and competing phases, with our own scripts for the search, the relaxations and the size correction", "known_error": "As it's run here, 23 levels of single acceptors were 0.20 eV from measured ones on average, or 48% of their mean depth, and mostly too deep. It gave no value for 1 more, which may be the harder ones. The tests of the method as it's run here weren't blind: the calculation, and our rules for which values count, were refined after results on those cases had been seen, though nothing was fitted to them. With earlier builds and no larger supercell, a blind test missed our pass mark on 15 acceptors, whose depths were 0.20 eV from measured ones on average (75% of the mean depth), and mostly too large. Formation energies were checked only for 8 interstitial 3d metals in Si, and were 0.43 eV (16%) from measured ones on average, and mostly too low.", "formation_energies": "They are VASP's, all shifted by under 0.01 eV, which is our DFT code's difference from it on single points at a charge of −1, each with its own elements. That is because VASP's PAW files here are lighter."}, "values": {"host_band_gap_in_HSE06_eV": 1.85, "stable_charges": [0, -1], "transition_levels": [{"charges": "0/-1", "rests_on": "a hydrogen-like model with r²SCAN's band mass", "above_valence_band_eV": 0.04, "below_conduction_band_eV": 1.81, "kind": "shallow acceptor"}], "formation_energy_with_fermi_level_at_valence_band_top_eV": {"0": 0.78, "-1": 0.82}, "formation_energy_with_fermi_level_in_mid_gap_eV": -0.11, "growth_for_these_energies": {"favours_the_defect": "most", "chemical_potentials_from_elements_at_0_K_eV": {"Be": -0.1, "Ga": -0.6}, "in_equilibrium_with": ["solid Be₃As₂ from our own calculations", "solid BeAs₂ (structure by analogy)", "solid GaAs from the Materials Project"]}}, "bader_charges": {"method": "Bader's partition of r²SCAN's density in our DFT code, on VASP's structures and spins, in units of e. They are usually much smaller than formal charges.", "by_the_cell's_charge": {"−1": {"guest": 1.58, "atom_that_it_replaces": 0.79, "nearest_neighbours": [{"element": "As", "count": 4, "mean_charge": -1.74, "in_the_perfect_crystal": -1.45}]}}}, "second_code": {"method": "Our DFT code repeated the stable states in r²SCAN as single points on VASP's structures and spins, with its own PAW files and its own energies of the elements. It then searched each for a lower electronic state, with the spin free and the atoms held. The structures, the band edges, any change in a larger supercell and any hydrogen-like estimate are taken from the first calculation, so those aren't checked.", "formation_energy_from_the_elements_in_mid_gap": {"VASP_eV": 0.39, "dft_eV": 0.4, "difference_as_percent": 0.5}, "search_by_charge": {"−1": "It found no state more than 0.05 eV lower."}}}, "HSE06": {"method": {"name": "HSE06 supercell at one k-point, with the atoms relaxed from where r²SCAN left them after a search in PBEsol, and corrected for its size, with r²SCAN's changes of energy in a larger supercell of 96 atoms at four k-points", "program": "Our DFT code, after the semilocal runs in VASP 6.6.1, with our own scripts for the search, the relaxations and the size correction", "known_error": "As it's run here, 22 levels of single acceptors were 0.12 eV from measured ones on average, or 29% of their mean depth. It gave no value for 2 more, which may be the harder ones. The tests of the method as it's run here weren't blind: the calculation, and our rules for which values count, were refined after results on those cases had been seen, though nothing was fitted to them."}, "values": {"host_band_gap_eV": 1.85, "stable_charges": [0, -1], "transition_levels": [{"charges": "0/-1", "rests_on": "a hydrogen-like model with r²SCAN's band mass", "above_valence_band_eV": 0.04, "below_conduction_band_eV": 1.81, "kind": "shallow acceptor"}]}}, "DD-RSH-CAM": {"method": {"name": "DD-RSH-CAM supercell at one k-point, with the atoms relaxed from where r²SCAN left them after a search in PBEsol, and corrected for its size, with r²SCAN's changes of energy in a larger supercell of 96 atoms at four k-points", "program": "Our DFT code, after the semilocal runs in VASP 6.6.1, with our own scripts for the search, the relaxations and the size correction", "known_error": "As it's run here, 20 levels of single acceptors were 0.53 eV from measured ones on average, or 122% of their mean depth, and mostly too deep. We count that as a miss. It gave no value for 4 more, which may be the harder ones. The tests of the method as it's run here weren't blind: the calculation, and our rules for which values count, were refined after results on those cases had been seen, though nothing was fitted to them."}, "values": {"host_band_gap_eV": 2.01, "stable_charges": [0, -1], "transition_levels": [{"charges": "0/-1", "rests_on": "a hydrogen-like model with r²SCAN's band mass", "above_valence_band_eV": 0.04, "below_conduction_band_eV": 1.98, "kind": "shallow acceptor"}]}}}, "agreement": "The functionals r²SCAN, HSE06 and DD-RSH-CAM agree that this defect can turn negative (an acceptor level), and that it is stable at a charge of 0 and −1. A level counts here however deep it is, and needn't dope the crystal. The one level that can be compared is (0/−1): r²SCAN, HSE06 and DD-RSH-CAM make it shallow by the same hydrogen-like model, and differ by under 1% of the gap. These results aren't independent: the hybrids start from r²SCAN's structures and spins, or from each other's, and try no other charge, and r²SCAN takes HSE06's band edges.", "formation_energy_from_the_elements_in_mid_gap": {"about": "The guest comes from its element at 0 K, and any atom that it replaces returns to its own, so no compound limits their chemical potentials. The Fermi level is in the middle of HSE06's gap, and each method has its own lowest charge there. The elements have r²SCAN's structures and magnetic orders in each method, but for weak moments and moves worth under 0.05 eV, and any change that r²SCAN found in a larger supercell is added in each. Unless it's noted otherwise, the r²SCAN and rev-vdW-DF2 values are VASP's, shifted by our DFT code's difference from it on single points in r²SCAN. The HSE06 value comes from the same code and supercells as its levels, with no dispersion forces. The rev-vdW-DF2 value comes from single points in VASP on r²SCAN's structures and spins, at each charge within 0.5 eV of the lowest in r²SCAN. HSE06's and rev-vdW-DF2's formation energies haven't been checked against measurements.", "r²SCAN": {"program": "VASP, shifted towards our DFT code", "charge": -1, "energy_eV": 0.4}, "HSE06": {"program": "our DFT code", "charge": -1, "energy_eV": 0.42, "by_charge_with_fermi_level_at_valence_band_top_eV": {"−1": 1.34}}, "rev-vdW-DF2": {"program": "VASP, shifted towards our DFT code", "charge": -1, "energy_eV": 0.14}, "agreement": {"on_the_sign": "they agree", "spread_eV": 0.28, "spread_as_percent_of_the_mean_size": 87}}, "explaining_quantities": {"about": "These are for the first supercell, and the charges that came out stable, except those whose energy is only an estimate. Each functional relaxes from the last one's structure, and stops once it's predicted to gain under 8 meV more (16 in r²SCAN, after its first step), so distances may be a few hundredths of an Å off its own minimum, or still the last one's. One k-point can split bonds that should be equal, by as much as 6% for a soft centre in a narrow gap, and so a splitting of that size doesn't show a real distortion. A guest's move off its site may be false too. Orbitals are Kohn–Sham ones at the supercell's one k-point, which misses the band edges, and count from that functional's own valence-band top with no correction for the cell's charge, so they aren't transition levels. The nearest atoms needn't all be bonded.", "host_band_edges_on_r²SCAN's_structure_with_the_mean_potentials_aligned": {"r²SCAN": {"valence_band_top_eV": 0.0, "conduction_band_bottom_eV": 1.45}, "HSE06": {"valence_band_top_eV": -0.2, "conduction_band_bottom_eV": 1.65}}, "host_static_permittivity_in_r²SCAN_principal_values": [11.8, 11.8, 11.8], "r²SCAN": {"moments_and_shares": "within VASP's atomic spheres", "nearest_atoms_of_the_replaced_atom_Å": {"As": [2.46, 2.46, 2.46, 2.46]}, "by_charge": {"-1": {"no_atom_moved_in_this_functional": true, "nearest_atoms_Å": {"As": [2.28, 2.29, 2.29, 2.29]}, "guest_off_its_site_Å": 0.02, "largest_move_of_a_host_atom_Å": 0.18, "the_cell's_moment_μB": 0, "highest_filled_orbital": {"eV": -0.05, "percent_on_the_guest": 1}, "lowest_empty_orbital": {"eV": 2.15, "percent_on_the_guest": 1}}}}, "HSE06": {"moments_and_shares": "Hirshfeld's and Voronoi's, in our DFT code", "nearest_atoms_of_the_replaced_atom_Å": {"As": [2.46, 2.46, 2.46, 2.46]}, "by_charge": {"-1": {"no_atom_moved_in_this_functional": true, "nearest_atoms_Å": {"As": [2.28, 2.29, 2.29, 2.29]}, "guest_off_its_site_Å": 0.02, "largest_move_of_a_host_atom_Å": 0.18, "the_cell's_moment_μB": 0, "highest_filled_orbital": {"eV": -0.08, "percent_on_the_guest": 2}, "lowest_empty_orbital": {"eV": 2.51, "percent_on_the_guest": 2}}}}, "DD-RSH-CAM": {"moments_and_shares": "Hirshfeld's and Voronoi's, in our DFT code", "nearest_atoms_of_the_replaced_atom_Å": {"As": [2.46, 2.46, 2.47, 2.47]}, "by_charge": {"-1": {"no_atom_moved_in_this_functional": true, "nearest_atoms_Å": {"As": [2.29, 2.29, 2.29, 2.29]}, "guest_off_its_site_Å": 0.02, "largest_move_of_a_host_atom_Å": 0.18, "the_cell's_moment_μB": 0, "highest_filled_orbital": {"eV": -0.07, "percent_on_the_guest": 2}, "lowest_empty_orbital": {"eV": 2.59, "percent_on_the_guest": 2}}}}}, "structure": {"host": {"relaxed_in": "r²SCAN", "relaxed_by": "our DFT code", "cell": {"a": 4.014, "c": 5.669}, "sites": [["Ga", "1a", 0, 0, 0], ["Al", "1c", 0.5, 0.5, 0.5], ["As", "2g", 0, 0.5, 0.2507]], "starting_structure": "an ordered model of a disordered alloy, made by putting other elements into a structure from the Materials Project or the Crystallography Open Database and relaxing it with the learned potential PET-OMat"}, "defect_in_r²SCAN": {"supercell_vectors_Å": [[-4.014, -8.028, -5.669], [4.014, -8.028, 5.669], [-8.028, 4.014, 5.669]], "the_16_nearest_atoms_from_the_guest_by_charge_Å": {"-1": [["As", 0.0, 1.87, 1.31], ["As", 0.0, -1.88, 1.3], ["As", 1.86, -0.01, -1.34], ["As", -1.86, 0.0, -1.33], ["Al", -1.96, -2.01, 2.78], ["Al", 1.96, 2.0, 2.79], ["Al", -1.96, 2.0, 2.78], ["Ga", -3.95, 0.0, -0.03], ["Al", 1.95, -2.01, 2.78], ["Ga", 3.95, -0.01, -0.05], ["Ga", 0.0, 3.96, 0.02], ["Al", -2.0, 1.96, -2.8], ["Al", 2.0, 1.95, -2.8], ["Al", -2.0, -1.96, -2.8], ["Al", 2.01, -1.96, -2.81], ["Ga", 0.0, -3.97, 0.01]]}}}, "notes": {"on all the methods": ["Charges from +1 to −1 were calculated, in a supercell of 48 atoms whose images lie 10.6 Å apart. There, at one mean-value k-point, away from Γ, VASP relaxed 13 defect structures with PBEsol, and then, with r²SCAN, the best at each charge that the defect held. A relaxation stops, often at its first step in the second functional, once it is predicted to gain under 4 meV more in the first or 8 meV in the second (16 after its first step), and that gain is counted. One that runs out of steps may have up to 50 meV left. The size correction (after Kumagai and Oba) uses a static permittivity of 11.8. Of the structures in PBEsol, 4 began from random distortions, at a charge of −1. Where PBEsol left other forms near the best there, the lowest few were relaxed in r²SCAN too. That stage found no clearly lower state that is counted.", "At a charge of −1, it has 4 As at 2.29 Å, where Ga had 4 As at 2.46 Å.", "Only the nearest neighbours are listed, so longer bonds may be left out.", "Every value leaves out spin–orbit coupling, which in r²SCAN narrows the host's gap by 0.10 eV (7%).", "The host was relaxed with its symmetry kept. On a coarser k-mesh that both codes took, VASP's gap with the supercell's PAW files differs from our DFT code's in HSE06 by −0.003 eV (−0.2%), and in DD-RSH-CAM by −0.003 eV (−0.2%).", "DD-RSH-CAM's share of exact exchange comes from the electronic permittivity in r²SCAN, and wasn't made self-consistent. Fitted to the screening in the random-phase approximation on r²SCAN's bands, its inverse range is 1.20 Å⁻¹.", "The search can still miss a lower structure. In 91 settled defects of a random sample, twelve further random starting structures at each charge that they held lowered the least energy at some Fermi level by over 0.1 eV in 11, in r²SCAN's first supercell. The median of those falls was 0.4 eV (17% of the gap), and the largest 1.9 eV. Counting unstable charges too, 27 of 424 states fell by over 0.1 eV. This record's values include no such further random structures.", "To scale any error here, 0.1 eV is 5.4% of this crystal's gap in HSE06. The tests and other runs of ours that the methods' notes cite mostly used earlier builds of the programs."], "on r²SCAN": ["Aligned by the mean electrostatic potential, HSE06's valence-band top lies 0.20 eV below r²SCAN's, and its conduction-band bottom 0.19 eV above r²SCAN's, whose gap is 1.45 eV with the supercell's settings. Unless it is said below, a deep level stays put while those edges move, so its depth changes by that edge's shift.", "With r²SCAN, VASP also relaxed the states that are stable or nearly so in a larger supercell, of 96 atoms whose images lie 13.9 Å apart, and corrected them likewise. That changed their energies by −0.02 eV at −1. In that cell they and the perfect crystal were last relaxed with four k-points in place of one, which by itself changed their energies by up to 0.01 eV. The results include those changes, while the structures are the first cell's. Any other charge takes the change of the nearest one that was repeated. Counting from the valence-band top, the first cell alone gave (0/−1) shallow, about 0.038 eV from the valence-band top by a hydrogen-like model.", "The level (0/−1) is shallow: no deeper state of its hole was found by a search that began in PBEsol, and a hydrogen-like model with a calculated band mass of 0.39 free-electron masses binds it by roughly 0.038 eV.", "These energies put the crystal 4 meV per atom above its competing phases of other formulas, which is within the functional's error, so it is taken as level with them, which narrows the chemical potentials' range or fixes them.", "With the Fermi level less than 1.03 eV below the conduction-band bottom its energy is below zero, so it would form until it had pushed the Fermi level back.", "The chemical potentials rest on energies at 0 K in r²SCAN, by our DFT code, of the elements, the host and any competing phases, each relaxed within its symmetry and searched for lower magnetic states in small cells. Those phases were picked from lists of known and predicted crystals by earlier calculations and learned potentials' estimates, so one may have been missed. Unmeasured cells that seem to be only the host with a little of the guest weren't counted.", "The potentials depend on a compound of which our lists have no measured structure. If it isn't really so stable, the defect would usually cost less."], "on HSE06": ["Our DFT code then relaxed the perfect cell and two of the defect's structures in HSE06, on the same lattice. The perfect cell's atoms hardly moved. The valence-band top and the gap of 1.85 eV are HSE06's by our DFT code for the crystal's own cell, whose atoms were relaxed likewise, but on a k-mesh and with its symmetry kept. That hardly changed the gap.", "At each structure's end our DFT code searched for a lower electronic state, with the net spin free. The atoms were held in that search, so it can miss a state that is lower only once they have moved. For the states that count it found none more than 0.03 eV lower.", "With r²SCAN, VASP also relaxed the states that are stable or nearly so in a larger supercell, of 96 atoms whose images lie 13.9 Å apart, and corrected them likewise. That changed their energies by −0.02 eV at −1. In that cell they and the perfect crystal were last relaxed with four k-points in place of one, which by itself changed their energies by up to 0.01 eV. HSE06 wasn't run in that cell, and its energies at those charges are given the same changes. Any other charge takes the change of the nearest one that was repeated.", "As the Fermi level rises through the gap, the defect's charge goes from 0 to −1. (0/−1) is shallow: no deeper state of its hole was found, and a hydrogen-like model with a calculated band mass of 0.39 free-electron masses binds it by roughly 0.038 eV. No positive state was found to be stable in the gap.", "Counting from the valence-band top, the study from r²SCAN's energies, in the same gap, has (0/−1) shallow, about 0.038 eV from the valence-band top by a hydrogen-like model.", "In HSE06 some of the charge is in a band at a charge of 0, so that state is left out.", "The defect's own relaxation in HSE06 gained 0.00 eV at −1.", "These further numbers aren't settled. A state at a charge of 0 isn't counted, since some of the charge is in a band. If it is counted, then by HSE06's own states, at 0 and −1, (0/−1) lies 0.16 eV above the valence-band top. The energy of so spread a hole depends on the cell. At its one k-point, the perfect crystal's highest filled level lies 0.17 eV below the valence-band top, and the hole gains up to 0.12 eV by exchange with itself.", "A shallow level's depth isn't the hybrid's own, since the model takes the mass and permittivity that the study in r²SCAN used."], "on DD-RSH-CAM": ["Our DFT code then relaxed the perfect cell and two of the defect's structures in DD-RSH-CAM, on the same lattice. The perfect cell's atoms moved by up to 0.01 Å, which gained 0.01 eV, and the defect's structures were given the same moves beforehand. The valence-band top and the gap of 2.01 eV are DD-RSH-CAM's by our DFT code for the crystal's own cell, whose atoms were relaxed likewise, but on a k-mesh and with its symmetry kept. That narrowed the gap by 0.01 eV. DD-RSH-CAM's share of exact exchange falls from 100% at short range to 10% at long range, which is the inverse of the crystal's electronic permittivity, and is half way between at 0.4 Å.", "At each structure's end our DFT code searched for a lower electronic state, with the net spin free. The atoms were held in that search, so it can miss a state that is lower only once they have moved. For the states that count it found none more than 0.03 eV lower.", "With r²SCAN, VASP also relaxed the states that are stable or nearly so in a larger supercell, of 96 atoms whose images lie 13.9 Å apart, and corrected them likewise. That changed their energies by −0.02 eV at −1. In that cell they and the perfect crystal were last relaxed with four k-points in place of one, which by itself changed their energies by up to 0.01 eV. DD-RSH-CAM wasn't run in that cell, and its energies at those charges are given the same changes. Any other charge takes the change of the nearest one that was repeated.", "As the Fermi level rises through the gap, the defect's charge goes from 0 to −1. (0/−1) is shallow: no deeper state of its hole was found, and a hydrogen-like model with a calculated band mass of 0.39 free-electron masses binds it by roughly 0.038 eV. No positive state was found to be stable in the gap.", "Counting from the valence-band top, the study from r²SCAN's energies, in HSE06's gap of 1.8 eV, has (0/−1) shallow, about 0.038 eV from the valence-band top by a hydrogen-like model.", "In DD-RSH-CAM some of the charge is in a band at a charge of 0, so that state is left out.", "The defect's own relaxation in DD-RSH-CAM gained 0.00 eV at −1.", "These further numbers aren't settled. A state at a charge of 0 isn't counted, since some of the charge is in a band. If it is counted, then by DD-RSH-CAM's own states, at 0 and −1, (0/−1) lies 0.25 eV above the valence-band top. The energy of so spread a hole depends on the cell. At its one k-point, the perfect crystal's highest filled level lies 0.16 eV below the valence-band top, and the hole gains up to 0.19 eV by exchange with itself.", "A shallow level's depth isn't the hybrid's own, since the model takes the mass and permittivity that the study in r²SCAN used."]}, "run_times": ["HSE06 single point, with a search for lower states, in our DFT code (48 atoms): 100 s on 8 vCPUs (AMD EPYC).", "HSE06 relaxation, with a search for lower states, in our DFT code, 3 runs (48 atoms): 65 to 365 s each on 8 vCPUs (AMD EPYC, Intel Xeon).", "HSE06 band edges of the host in our DFT code (4 atoms): 5 s on 16 vCPUs (AMD EPYC).", "HSE06 relaxation of the host's own cell in our DFT code (4 atoms): 9 s on 8 vCPUs (AMD EPYC).", "HSE06 band edges of the host in our DFT code (4 atoms): 15 s on 8 vCPUs (Intel Xeon).", "DD-RSH-CAM single point, with a search for lower states, in our DFT code (48 atoms): 183 s on 8 vCPUs (AMD EPYC).", "DD-RSH-CAM relaxation, with a search for lower states, in our DFT code, 3 runs (48 atoms): 120 to 542 s each on 8 vCPUs (AMD EPYC, Intel Xeon).", "DD-RSH-CAM band edges of the host in our DFT code (4 atoms): 6 s on 16 vCPUs (AMD EPYC).", "DD-RSH-CAM relaxation of the host's own cell in our DFT code (4 atoms): 11 s on 8 vCPUs (AMD EPYC).", "DD-RSH-CAM band edges of the host in our DFT code (4 atoms): 22 s on 8 vCPUs (Intel Xeon).", "HSE06 single point of a reference in our DFT code, 2 runs (2 to 4 atoms): 12 to 23 s each on 8 vCPUs (AMD EPYC).", "r²SCAN single point, with a search for lower states, in our DFT code, 2 runs (48 atoms): 27 to 102 s each on 8 vCPUs (AMD EPYC, Intel Xeon).", "r²SCAN single point of a reference in our DFT code, 2 runs (2 to 4 atoms): 4 s each on 8 vCPUs (AMD EPYC)."]}